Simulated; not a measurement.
{"formula": "La3Pt2Si2N3", "space_group": "I4/mmm", "property": "electric field gradients and quadrupole couplings", "method": {"name": "r²SCAN", "program": "dft", "known_error": "In our tests on 74 crystals, 83 quadrupole couplings of various elements lay typically 10% from the measured ones, and within 25% four times in five, though small ones can be far off."}, "notes": ["The gradients are for atoms at rest. Vzz is the tensor's principal value of largest size. A coupling is the size of eQVzz/h, for the isotope's tabulated quadrupole moment Q (Stone, IAEA, INDC(NDS)-0833, 2021). A site's number counts its element's sites in the structure's order.", "Spin–orbit coupling is left out, which can move the gradients at and beside Pt. In our tests it moved some heavy elements' by next to nothing, and Bi's in Bi₂Se₃ by over half."], "caution": "Some of these results are doubtful; see the notes after them.", "values": {"sites": {"La1": {"Vzz_1e21_V_per_m2": -14.2, "asymmetry": 0.0, "isotope": "139La", "quadrupole_coupling_size_MHz": 70.9, "highest_NQR_line_MHz": 15.2}, "La2": {"Vzz_1e21_V_per_m2": -5.73, "asymmetry": 0.0, "isotope": "139La", "quadrupole_coupling_size_MHz": 28.5, "highest_NQR_line_MHz": 6.11}, "Pt": {"Vzz_1e21_V_per_m2": null}, "Si": {"Vzz_1e21_V_per_m2": -3.4, "asymmetry": 0.0}, "N1": {"Vzz_1e21_V_per_m2": -1.6, "asymmetry": 0.0, "Vzz_axis": "along c (towards a neighbouring La)", "isotope": "14N", "quadrupole_coupling_size_MHz": 0.792, "highest_NQR_line_MHz": 0.594}, "N2": {"Vzz_1e21_V_per_m2": -1.29, "asymmetry": 0.0, "Vzz_axis": "along c (towards a neighbouring Si)", "isotope": "14N", "quadrupole_coupling_size_MHz": 0.637, "highest_NQR_line_MHz": 0.478}}}, "structure": {"cell": {"a": 3.922, "c": 22.356}, "sites": [["La", "2a", 0, 0, 0], ["La", "4e", 0, 0, 0.3861], ["Pt", "4d", 0, 0.5, 0.25], ["Si", "4e", 0, 0, 0.1867], ["N", "2b", 0, 0, 0.5], ["N", "4e", 0, 0, 0.1096]], "relaxed_in": "r²SCAN", "starting_structure": "a calculated one, made by putting other elements into a structure from the Materials Project or the Crystallography Open Database and relaxing it with the learned potential PET-OMat"}, "ground_state": {"method": "r²SCAN", "program": "dft", "energy_above_hull_meV_per_atom": 42, "magnetic_order": "none"}, "notes_on_the_results": {"notes": ["In 10²¹ V/m², Vzz comes out as −13.8 (asymmetry 0.00) at Pt. That isn't given as a value, since it's what is left of large parts that cancel, on which our codes have disagreed.", "By Löwdin's projections, N1's p orbital along the axis of Vzz holds 1.40 electrons, and the two across it 1.37 each on average; N2's p orbital along the axis of Vzz holds 1.42 electrons, and the two across it 1.42 each on average. These counts move charge from anions to cations, so they compare only between sites with like neighbours, and to about 0.03 electron. In our tests an imbalance of under 0.2 electron followed the gradient poorly.", "At La1, La2 and Si, a coarser mesh of k-points may change the gradient by up to a quarter, or by 0.04 × 10²¹ V/m² where it is small."]}, "run_times": {"this_property": ["r²SCAN single point with electric field gradients (10 atoms, 2,304 k-points): 15 s on 16 vCPUs (AMD EPYC).", "r²SCAN single point with electric field gradients (10 atoms, 1,024 k-points): 34 s on 4 vCPUs (AMD EPYC).", "r²SCAN single point (10 atoms, 675 k-points): 28 s on 4 vCPUs (AMD EPYC).", "Together these used 8.1 vCPU-minutes."]}}